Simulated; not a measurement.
{"material": "amorphous SiO₂/largely crystalline HfO₂ with an oxide layer of 75% La and 25% Sm", "family": "dipole layers between amorphous silica and largely crystalline hafnia", "design": {"dopant": "La", "codopant": "Sm", "share": 25}, "added_cations_1e14_per_cm2": {"La": 5.44, "Sm": 1.81}, "method": "Learned potentials made this structure. NEP89 quenched the two films, and PET-MAD relaxed them, and then, with every mass set to 25 u, melted the middle of the stack at 5000 K, held it at 3200 K for 4.5 ps, cooled it to 1400 K in 9 ps and then to 100 K, and relaxed it. r²SCAN in our DFT code at 500 eV (PAW, Γ point, dipole correction) then relaxed it for up to 12 steps, towards 0.12 eV/Å. Atoms tagged 0 stayed where the potentials put them, and those tagged 2 moved as one body. The undoped stacks' and crystalline oxides' values were calculated beforehand in our DFT code, with the same PAW files. A threshold shift is the vacuum step of a blank, which is the same stack with a layer of HfO₂, less this stack's. The learned potential is poor for open 4f shells, so it melted Y in place of Sm, and only the DFT relaxation tells the two apart. There Sm is trivalent, with its 4f electrons held in the core, so their levels are left out of the gap.", "check_against_measurements": "This method missed its check: for six elements, differences between mean shifts were 0.32 V off, where 0.25 was allowed and predicting no change gives 0.44. That supports a large change's direction, and not its size. The other quantities are unchecked. No measured shift was compared for Sm.", "limits": "There is no silicon channel, gate metal or fixed charge, and the layer was put at the interface by hand. The potentials have no explicit long-range electrostatics. PET-MAD's energies favour large dipoles more than r²SCAN's do, so it probably exaggerates differences between layers. The slab's free faces can set its gap. The melt's height is fixed by an assumed volume for each oxide, which the added thickness mostly repeats.", "note": "This is one small glass. Its step scatters from glass to glass by 0.6 to 1.2 V, depending on the layer, so only the mean of many is a prediction. A state's shares are as our DFT code divides it among the atoms, and another division would give other shares.", "caution": "Some of these results are doubtful; see the notes after them.", "zero_of_the_shifts": "The blank only adds HfO₂ to HfO₂, which should shift nothing, yet its vacuum step lies 0.26 ± 0.05 V from that of the stack with no layer, for an unknown cause. So the zero of these shifts is unsure by about that much, and those from the blank were mostly more negative than the measured ones.", "threshold_shift_of_all_cells_V": {"mean": -0.629, "standard_error": 0.072, "cells": 127, "mean_from_the_stack_with_no_layer": -0.373}, "r2SCAN": {"vacuum_step_hafnia_less_silica_eV": -1.716, "slab_gap_eV": 3.948, "highest_filled_state_shares": {"O": 0.95, "Si": 0.03, "Hf": 0.0, "La": 0.02, "Sm": 0.0}, "lowest_empty_state_shares": {"O": 0.4, "Si": 0.0, "Hf": 0.6, "La": 0.0, "Sm": 0.0}, "threshold_shift_V": -0.061, "largest_force_left_eV_per_angstrom": 0.056, "dopants": {"La": {"effective_coordination_number": 5.84, "oxygen_bond_angstrom": 2.48, "share_of_its_oxygens_on_Si": 0.59, "share_of_its_oxygens_on_Hf": 0.52}, "Sm": {"effective_coordination_number": 5.14, "oxygen_bond_angstrom": 2.331, "share_of_its_oxygens_on_Si": 0.8, "share_of_its_oxygens_on_Hf": 0.0}}, "Si_O_Si_bridges": 39, "oxygens_on_one_Si": 18, "O_O_bonds": 0}, "structure_from_the_learned_potentials": {"cell_angstrom": [10.5, 10.5, 30.0], "elements": "O O Si O Si Si Si O O O O Si O O O O O O O Si O Si O Si O Si Si O O Si O Si O O O O O Si O O Si O Si Si O O Si O O O O Si Si O O O Si O Si O O O O O O O O Si O Si Si O O O O O Hf O O Hf Hf Hf O O Hf O O O O O Hf O O Hf Hf Hf Hf O O O O O Hf O Hf O O O Hf O O O O O O O Hf Hf Hf Hf Hf O Hf Hf O O O O O O Hf O O Hf O O O Hf O O Hf O O O O O O La La O La O O O O La O La La O O O Sm Sm", "tags": "10101110010010010110101010010010010000111011101000000100111001110110001011212111111121122221121212111121122121122222111111212111111121111221111111111111111111111111", "positions_angstrom": [[3.198, 1.168, 10.068], [4.858, 1.587, 7.725], [5.206, 7.14, 9.565], [4.294, 5.002, 6.803], [9.337, 4.252, 12.013], [2.464, 0.165, 11.194], [2.835, 2.512, 16.645], [9.667, 4.363, 6.208], [8.791, 8.791, 8.351], [0.815, 10.352, 11.071], [9.619, 6.216, 7.871], [8.195, 3.984, 6.828], [4.42, 6.754, 10.936], [8.882, 0.385, 5.256], [7.023, 5.058, 6.472], [9.583, 3.375, 10.674], [2.601, 3.229, 5.992], [3.125, 9.158, 11.037], [7.764, 4.186, 12.362], [2.325, 1.642, 6.092], [0.109, 4.218, 15.873], [7.65, 1.052, 6.102], [2.768, 0.787, 12.671], [9.894, 7.629, 8.607], [6.311, 9.94, 12.351], [5.708, 5.776, 7.06], [1.197, 8.036, 6.332], [10.208, 7.431, 10.158], [0.794, 8.129, 7.929], [0.125, 5.529, 6.777], [6.331, 8.232, 10.113], [8.999, 10.402, 8.357], [2.305, 1.253, 7.696], [4.237, 2.667, 17.457], [0.942, 1.291, 5.35], [7.701, 0.554, 7.654], [5.988, 5.991, 8.648], [3.509, 1.893, 8.602], [8.57, 9.39, 11.235], [0.082, 8.322, 12.572], [9.419, 3.973, 14.77], [0.524, 9.231, 5.479], [7.047, 8.705, 11.559], [3.308, 7.684, 11.708], [8.533, 5.338, 14.773], [8.339, 3.732, 8.425], [5.804, 5.816, 16.401], [3.242, 3.494, 8.612], [4.696, 9.592, 7.168], [5.389, 7.23, 6.398], [7.774, 2.646, 6.049], [4.857, 0.524, 6.467], [4.173, 8.086, 7.076], [7.175, 2.252, 10.524], [3.883, 7.493, 8.57], [3.593, 0.827, 5.484], [8.49, 2.597, 9.678], [3.725, 7.84, 13.257], [0.323, 7.036, 11.585], [1.544, 5.079, 7.437], [6.196, 0.616, 5.569], [9.7, 0.26, 13.182], [8.676, 2.643, 15.381], [1.923, 6.788, 11.638], [0.556, 6.672, 5.711], [9.187, 1.068, 9.524], [2.837, 3.674, 15.505], [10.387, 0.167, 5.836], [2.803, 8.039, 6.215], [2.924, 4.26, 7.207], [10.031, 9.776, 11.968], [10.269, 0.291, 7.447], [3.345, 1.429, 20.032], [8.511, 0.906, 21.965], [6.085, 4.511, 22.92], [6.898, 6.226, 17.489], [1.81, 6.257, 23.897], [5.04, 6.298, 21.338], [1.649, 2.642, 17.823], [1.364, 6.396, 20.039], [5.425, 5.941, 19.208], [3.268, 8.1, 17.749], [6.346, 4.11, 18.974], [8.431, 7.954, 21.938], [9.495, 1.009, 23.675], [7.548, 9.744, 20.254], [10.124, 8.562, 16.017], [6.083, 1.01, 22.927], [8.281, 2.758, 24.021], [3.14, 8.009, 23.858], [6.973, 6.263, 22.302], [8.718, 4.161, 17.682], [9.721, 6.186, 19.314], [1.81, 9.754, 23.9], [3.999, 8.047, 21.961], [6.974, 2.76, 22.302], [1.596, 2.692, 20.04], [8.279, 6.253, 24.017], [4.398, 5.988, 17.283], [4.35, 4.589, 13.375], [7.62, 2.57, 20.38], [9.953, 9.8, 19.097], [9.497, 4.509, 23.662], [7.001, 7.477, 12.609], [10.062, 2.654, 17.209], [3.136, 1.007, 23.848], [0.059, 2.751, 22.958], [2.878, 7.988, 20.181], [6.974, 9.761, 22.305], [8.47, 4.542, 21.865], [2.608, 2.799, 22.018], [8.279, 9.755, 24.028], [0.058, 6.256, 22.961], [0.057, 9.755, 22.97], [6.083, 8.011, 22.929], [0.77, 4.504, 24.734], [4.035, 4.54, 22.009], [4.05, 0.982, 22.038], [9.172, 9.946, 17.057], [8.367, 4.412, 19.621], [4.973, 2.565, 19.315], [1.814, 6.648, 18.158], [9.496, 8.009, 23.67], [8.9, 8.037, 19.936], [3.138, 4.511, 23.846], [2.615, 6.227, 22.02], [5.898, 0.931, 18.619], [2.546, 9.836, 21.98], [5.996, 4.395, 15.671], [2.17, 9.677, 18.249], [6.27, 9.502, 18.181], [5.008, 9.774, 21.468], [0.77, 1.009, 24.744], [9.07, 1.055, 19.983], [0.344, 8.078, 20.649], [10.043, 5.709, 12.014], [1.172, 4.51, 20.507], [1.809, 2.756, 23.895], [0.769, 8.003, 24.742], [5.174, 7.971, 18.993], [1.473, 9.668, 20.07], [3.928, 4.476, 19.884], [2.67, 8.07, 15.805], [5.086, 2.732, 21.436], [0.045, 0.801, 16.359], [0.619, 0.987, 20.608], [8.574, 1.316, 17.978], [9.345, 6.366, 16.806], [7.592, 1.457, 12.597], [10.037, 2.851, 19.383], [3.103, 5.905, 14.808], [5.591, 6.84, 15.129], [5.748, 1.57, 14.265], [2.855, 1.2, 15.665], [10.036, 3.531, 13.317], [1.333, 9.918, 14.993], [4.823, 9.258, 16.828], [5.361, 9.153, 14.52], [6.606, 2.186, 16.416], [7.311, 6.271, 20.211], [7.269, 10.14, 16.34], [8.11, 8.39, 18.073], [3.799, 2.459, 13.817], [6.452, 5.491, 13.459]]}, "structure_after_r2SCAN": {"cell_angstrom": [10.5, 10.5, 30.0], "elements": "O O Si O Si Si Si O O O O Si O O O O O O O Si O Si O Si O Si Si O O Si O Si O O O O O Si O O Si O Si Si O O Si O O O O Si Si O O O Si O Si O O O O O O O O Si O Si Si O O O O O Hf O O Hf Hf Hf O O Hf O O O O O Hf O O Hf Hf Hf Hf O O O O O Hf O Hf O O O Hf O O O O O O O Hf Hf Hf Hf Hf O Hf Hf O O O O O O Hf O O Hf O O O Hf O O Hf O O O O O O La La O La O O O O La O La La O O O Sm Sm", "tags": "10101110010010010110101010010010010000111011101000000100111001110110001011212111111121122221121212111121122121122222111111212111111121111221111111111111111111111111", "positions_angstrom": [[3.191, 1.146, 10.054], [4.858, 1.587, 7.725], [5.206, 7.15, 9.532], [4.294, 5.002, 6.803], [9.311, 4.277, 11.918], [2.397, 0.069, 11.067], [2.511, 2.562, 16.396], [9.667, 4.363, 6.208], [8.791, 8.791, 8.351], [0.758, 10.295, 10.875], [9.619, 6.216, 7.871], [8.195, 3.984, 6.828], [4.439, 6.725, 10.908], [8.882, 0.385, 5.256], [7.023, 5.058, 6.472], [9.609, 3.39, 10.607], [2.601, 3.229, 5.992], [3.06, 9.075, 10.842], [7.736, 4.182, 12.239], [2.325, 1.642, 6.092], [-0.188, 4.204, 15.785], [7.65, 1.052, 6.102], [2.624, 0.586, 12.584], [9.894, 7.629, 8.607], [6.279, 10.032, 12.178], [5.708, 5.776, 7.06], [1.197, 8.036, 6.332], [10.225, 7.453, 10.141], [0.794, 8.129, 7.929], [0.125, 5.529, 6.777], [6.287, 8.289, 10.012], [8.999, 10.402, 8.357], [2.305, 1.253, 7.696], [3.921, 2.71, 17.188], [0.942, 1.291, 5.35], [7.701, 0.554, 7.654], [5.988, 5.991, 8.648], [3.509, 1.893, 8.602], [8.554, 9.377, 11.11], [0.076, 8.36, 12.517], [9.206, 3.984, 14.597], [0.524, 9.231, 5.479], [7.017, 8.781, 11.434], [3.274, 7.661, 11.611], [8.346, 5.356, 14.586], [8.339, 3.732, 8.425], [5.539, 5.851, 16.167], [3.242, 3.494, 8.612], [4.696, 9.592, 7.168], [5.389, 7.23, 6.398], [7.774, 2.646, 6.049], [4.857, 0.524, 6.467], [4.173, 8.086, 7.076], [7.167, 2.266, 10.471], [3.883, 7.493, 8.57], [3.593, 0.827, 5.484], [8.497, 2.594, 9.65], [3.676, 7.903, 13.138], [0.308, 7.047, 11.564], [1.544, 5.079, 7.437], [6.196, 0.616, 5.569], [9.69, 0.275, 13.037], [8.408, 2.627, 15.05], [1.899, 6.735, 11.631], [0.556, 6.672, 5.711], [9.191, 1.072, 9.515], [2.503, 3.72, 15.257], [10.387, 0.167, 5.836], [2.803, 8.039, 6.215], [2.924, 4.26, 7.207], [9.997, 9.781, 11.826], [10.269, 0.291, 7.447], [2.953, 1.379, 19.763], [8.106, 0.854, 21.686], [5.68, 4.473, 22.636], [6.588, 6.147, 17.336], [1.405, 6.22, 23.612], [4.634, 6.254, 21.069], [1.334, 2.643, 17.587], [0.959, 6.35, 19.781], [5.04, 5.915, 18.939], [2.884, 8.061, 17.494], [5.937, 4.059, 18.745], [8.025, 7.924, 21.662], [9.09, 0.971, 23.39], [7.146, 9.697, 19.978], [9.76, 8.533, 15.778], [5.678, 0.973, 22.643], [7.876, 2.721, 23.737], [2.734, 7.971, 23.574], [6.568, 6.226, 22.017], [8.266, 4.01, 17.4], [9.327, 6.126, 19.055], [1.405, 9.717, 23.616], [3.597, 8.01, 21.675], [6.568, 2.722, 22.018], [1.214, 2.668, 19.789], [7.874, 6.215, 23.733], [4.087, 6.004, 16.992], [4.102, 4.632, 13.106], [7.251, 2.531, 20.116], [9.576, 9.756, 18.842], [9.092, 4.472, 23.378], [6.957, 7.58, 12.497], [9.756, 2.599, 16.997], [2.73, 0.969, 23.564], [-0.347, 2.713, 22.674], [2.482, 7.949, 19.883], [6.568, 9.723, 22.021], [8.065, 4.511, 21.587], [2.206, 2.751, 21.746], [7.873, 9.717, 23.743], [-0.348, 6.219, 22.677], [-0.348, 9.717, 22.686], [5.677, 7.973, 22.644], [0.365, 4.466, 24.45], [3.628, 4.504, 21.726], [3.647, 0.938, 21.765], [8.818, 9.909, 16.803], [7.956, 4.382, 19.317], [4.571, 2.514, 19.056], [1.395, 6.596, 17.902], [9.09, 7.971, 23.386], [8.5, 7.994, 19.669], [2.732, 4.473, 23.562], [2.208, 6.203, 21.743], [5.533, 0.912, 18.37], [2.145, 9.788, 21.7], [5.7, 4.437, 15.413], [1.767, 9.634, 17.956], [5.886, 9.483, 17.917], [4.606, 9.736, 21.186], [0.364, 0.971, 24.459], [8.696, 1.023, 19.719], [-0.06, 8.038, 20.388], [9.977, 5.751, 11.974], [0.772, 4.474, 20.281], [1.404, 2.718, 23.61], [0.364, 7.966, 24.458], [4.805, 7.946, 18.748], [1.075, 9.628, 19.782], [3.504, 4.441, 19.613], [2.237, 7.979, 15.59], [4.681, 2.695, 21.17], [-0.298, 0.775, 16.155], [0.235, 0.945, 20.344], [8.22, 1.272, 17.725], [9.108, 6.372, 16.58], [7.544, 1.521, 12.574], [9.677, 2.822, 19.128], [2.864, 5.928, 14.548], [5.466, 6.923, 14.946], [5.579, 1.58, 14.11], [2.542, 1.238, 15.447], [10.009, 3.577, 13.227], [1.076, 9.923, 14.803], [4.43, 9.242, 16.586], [5.299, 9.274, 14.326], [6.36, 2.308, 16.261], [6.916, 6.248, 19.953], [6.912, 10.123, 16.076], [7.734, 8.369, 17.803], [3.586, 2.456, 13.574], [6.232, 5.55, 13.169]]}, "notes_on_the_results": {"known_limit": "Where our DFT code holds a lanthanide's 4f shell in the core, it uses pslibrary's PAW files with an added f projector. That projector was set by agreement with VASP, so a repeat in VASP isn't wholly independent. "}, "run_times": ["melt and quench of 2 cells with the learned potential PET-MAD, 64 runs (164 atoms): 2,258 to 6,462 s each on 4 vCPUs (AMD EPYC, Intel Xeon).", "r²SCAN relaxation in our DFT code, 128 runs (164 atoms): 135 to 974 s each on 16 vCPUs (AMD EPYC, Intel Xeon).", "HSE06 single point in our DFT code, 4 runs (164 atoms): 419 to 680 s each on 16 vCPUs (AMD EPYC, Intel Xeon)."]}